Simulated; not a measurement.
{"formula": "Ni13Rh2", "space_group": "P-1", "property": "plasma frequency and Fermi velocity", "method": {"name": "r²SCAN", "program": "The DFT code and BoltzTraP2 26.3.1", "known_error": "In our tests on 28 metals, its plasma frequencies missed the measured ones by 13% in the median and were mostly too high, most of all in the magnets Fe and FeSn, at 1.7 and 2.6 times the measured."}, "notes": ["BoltzTraP2 interpolated the bands from 13864 irreducible k-points. The sums over the Fermi surface are at 300 K, without spin–orbit coupling. The plasma frequency is Drude's, unscreened. All electrons are taken to have one mean free path λ, which isn't calculated. Correlations that make electrons heavier are left out.", "These are the figures of the magnetic order that is given, and can change much with that order.", "The remaining notes are on the crystal's structure and ground state.", "r²SCAN can give a metal moments that are too large, or that the real one lacks, and can choose the wrong order."], "caution": "The crystal's structure or ground state is in some doubt; see the notes after the results.", "values": {"plasma_frequency_eV": 5.42, "rms_fermi_velocity_1e5_m_per_s": 3.57, "resistivity_times_mean_free_path_1e-16_ohm_m2": 7.73, "lowest_plasma_frequency_eV": 5.25, "highest_plasma_frequency_eV": 5.63, "resistivity_times_mean_free_path_along_best_axis_1e-16_ohm_m2": 6.9, "resistivity_times_mean_free_path_along_worst_axis_1e-16_ohm_m2": 8.77, "spin_polarisation_of_current_percent": 43}, "structure": {"cell": {"a": 4.33, "b": 6.132, "c": 6.624, "alpha": 108.18, "beta": 96.28, "gamma": 89.92}, "sites": [["Ni", "1a", 0, 0, 0], ["Ni", "2i", 0.136, 0.2722, 0.8081], ["Ni", "2i", 0.2018, 0.405, 0.1969], ["Ni", "2i", 0.2727, 0.5352, 0.6033], ["Ni", "2i", 0.3339, 0.6674, 0.9981], ["Ni", "2i", 0.4007, 0.7958, 0.3941], ["Ni", "2i", 0.4679, 0.9355, 0.805], ["Rh", "2i", 0.0687, 0.1383, 0.3986]], "relaxed_in": "r²SCAN", "starting_structure": "a calculated one from the Alexandria database"}, "ground_state": {"method": "r²SCAN", "program": "dft", "energy_above_hull_meV_per_atom": 7, "magnetic_order": "ferromagnetic"}, "notes_on_the_results": {"notes": ["The plasma frequency is 5.63 eV at 13° from the normal to the ac plane, 5.36 at 2° from [101] and 5.25 at 28° from [10−1], with a root mean square of 5.42.", "The resistivity times λ is 6.90 × 10⁻¹⁶ Ω m² at 14° from the normal to the ac plane, 7.74 at 9° from c and 8.77 at 12° from a, with a harmonic mean of 7.73.", "The mean plasma frequency is 4.59 eV for the majority spin and 2.89 eV for the minority spin, which add in squares. In these sums the two spins have 0.16 and 0.81 states per eV and atom, with root-mean-square velocities of 7.42 and 2.08 × 10⁵ m/s. With one relaxation time, the current's spin polarisation is 43%, in favour of the majority spin.", "The remaining notes are on the crystal's structure and ground state.", "The ground state leaves out spin–orbit coupling, which is strong on Rh, and can change or remove the moments, and with them the order and any gap."]}, "run_times": {"this_property": ["r²SCAN single point with band energies, 90 runs (15 atoms, 560 k-points, spin-polarised): from 72 s (bands at 262 k-points) to 2.2 min (bands at 246 k-points) on 16 vCPUs, summing to 2.5 h.", "BoltzTraP2, band interpolation and Boltzmann transport, 3 runs (15 atoms): from 19 s (27 bands, 246 irreducible k-points) to 50 s (28 bands, 1,718 irreducible k-points) on 4 vCPUs (AMD EPYC), summing to 97 s.", "BoltzTraP2, band interpolation and Boltzmann transport, 2 runs (15 atoms, 28 bands): 68 s (4,591 irreducible k-points) and 8.8 min (13,864 irreducible k-points) on 32 vCPUs.", "Together these used 45 vCPU-hours."]}}